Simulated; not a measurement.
{"material": "TaIr on Si(110)", "family": "metallic compounds on silicon and germanium", "design": {"semiconductor": "Si", "face": "(110)", "contact": "TaIr"}, "name": "TaIr on Si(110)", "semiconductor": "Si", "semiconductor_face": "(110)", "contact": "TaIr", "contact_structure": "relaxed from COD 1523600", "contact_space_group": "Pmma", "spin": "none, so any magnetic order is left out", "terminating_element": null, "segregated_element": null, "method": "Periodic cells of alternating semiconductor and contact, each with two interfaces and its own orientation of the contact, which takes the strain. The learned potential PET-MAD chose each cell's endings and arrangement. Our DFT code then relaxed all but the semiconductor's middle in r²SCAN (PAW, 480 eV). A barrier joins r²SCAN's Fermi level to the bulk's HSE06 band edges through the electrostatic potential in that middle, with spin–orbit coupling in the valence edge. It and the interface energy are means of the cell's two interfaces. The interface energy is against the bulk semiconductor and the strained contact, whose strain energy is the learned potential's, at the chemical potentials given, which are in the middle of any range that is left free, and against the pure element for any added atoms. That with no reservoir has each cell at the potentials that favour it least, of those that the two crystals allow. A relaxation has settled once its forces are under 0.12 eV/Å and the next step promises under 0.03 eV, or once they are under 0.35 eV/Å and two steps have gained under 0.03 eV.", "check_against_measurements": {"summary": "This method failed its comparison with measurements on such contacts. Against published barriers of 12 compound contacts on Si and Ge, half of them sputtered nitrides and most with one reading, it was 0.30 eV off (root mean square). The difference between two contacts was 0.36 eV off, which is worse than the 0.26 eV of predicting none, and had the right sign in only 7 of 18 pairs that differ by 0.2 eV or more. Three of the nitrides, including the worst miss, had an amorphous layer at the interface, which the calculation lacks, but it fails without them too. SiGe and interface energies are unchecked. So these values are this method's, and aren't known to be a real contact's.", "properties": {}}, "notes": ["with one cell, the barrier is that of the arrangement found, and another search could give a different one", "every interface is clean and at 0 K; the search lets the outer 3 to 4 Å of each crystal mix, which for a reactive metal can take up most or all of the contact, as that may be only 11 Å thick", "the search is short and can miss the lowest arrangement, and the barriers have no image lowering or band bending", "the k-mesh is shifted to leave out the zone's centre, so states at a band's very edge aren't sampled; a negative barrier means that the Fermi level lies in the band, and its size is rough", "VASP supplied the band edges' small steps from the k-mesh to the true extrema, and the spin–orbit shift"], "electron_barrier_eV": 0.56, "hole_barrier_eV": 0.56, "hse06_band_gap_eV": 1.12, "interface_energy_J_per_m2": 0.52, "interface_energy_with_no_reservoir_J_per_m2": 0.57, "values_are": "means over the cells", "cells_without_a_result": 0, "barrier_standard_error_eV": 0.14, "barrier_standard_error_is": "from the 0.14 eV by which such a contact's cells usually scatter", "chemical_potentials_against_the_elements_eV": {"Si": 0.0, "Ta": -0.64, "Ir": -0.64}, "cells": [{"contact_face": "(100)", "contact_strains_percent": [1.2, -6.4], "area_angstrom2": 104.6, "formula": "Ir50Si130Ta49", "electron_barrier_eV": 0.56, "hole_barrier_eV": 0.56, "interface_energy_J_per_m2": 0.52, "k_mesh": [4, 2, 1], "largest_force_eV_per_angstrom": 0.034, "relaxation_settled": true, "thickest_mixed_layer_angstrom": 0.5, "contact_atoms": 99, "contact_atoms_over_3.6_angstrom_from_the_semiconductors": 64, "structure_from_the_learned_potential": {"lattice_angstrom": [[-7.693, 5.44, 0.0], [-3.846, -10.879, 0.0], [-1.124, -7.313, 40.037]], "species": ["Ta", "Ta", "Ta", "Ta", "Ta", "Ta", "Ta", "Ta", "Ir", "Ir", "Ir", "Ir", "Ir", "Ir", "Ir", "Ir", "Ir", "Ir", "Ir", "Ir", "Ir", "Ir", "Ir", "Ir", "Ta", "Ta", "Ta", "Ta", "Ta", "Ta", "Ta", "Ta", "Si", "Si", "Si", "Si", "Si", "Ir", "Si", "Si", "Si", "Ir", "Si", "Si", "Si", "Si", "Si", "Si", "Si", "Si", "Si", "Si", "Si", "Si", "Si", "Si", "Si", "Si", "Si", "Si", "Si", "Si", "Si", "Si", "Si", "Si", "Si", "Si", "Si", "Si", "Si", "Si", "Si", "Si", "Si", "Si", "Si", "Si", "Si", "Si", "Si", "Si", "Si", "Si", "Si", "Si", "Si", "Si", "Si", "Si", "Si", "Si", "Si", "Si", "Si", "Si", "Si", "Si", "Si", "Si", "Si", "Si", "Si", "Si", "Si", "Si", "Si", "Si", "Si", "Si", "Si", "Si", "Si", "Si", "Si", "Si", "Si", "Si", "Si", "Si", "Si", "Si", "Si", "Si", "Si", "Si", "Si", "Si", "Si", "Si", "Si", "Si", "Si", "Si", "Si", "Si", "Si", "Si", "Si", "Si", "Si", "Si", "Si", "Si", "Si", "Si", "Si", "Si", "Si", "Si", "Si", "Si", "Si", "Si", "Si", "Si", "Si", "Si", "Si", "Si", "Si", "Ta", "Si", "Si", "Si", "Ta", "Ta", "Ta", "Ta", "Ta", "Ta", "Ta", "Ta", "Ir", "Ir", "Ir", "Ir", "Ir", "Ir", "Ir", "Ir", "Ir", "Ir", "Ir", "Ir", "Ir", "Ir", "Ir", "Ir", "Ta", "Ta", "Ta", "Ta", "Ta", "Ta", "Ta", "Ta", "Ta", "Ta", "Ta", "Ta", "Ta", "Ta", "Ta", "Ta", "Ir", "Ir", "Ir", "Ir", "Ir", "Ir", "Ir", "Ir", "Ir", "Ir", "Ir", "Ir", "Ir", "Ir", "Ir", "Ir", "Ta", "Ta", "Ta", "Ta", "Ta", "Ta", "Ta", "Ta"], "cartesian_positions_angstrom": [[-5.189, 1.833, -16.587], [-0.846, 0.471, -16.562], [-6.156, -0.9, -16.557], [-2.796, -4.973, -16.576], [-1.824, -2.261, -16.548], [-3.743, -7.681, -16.538], [-8.07, -6.337, -16.522], [-7.12, -3.61, -16.512], [-3.505, -0.224, -15.963], [-7.849, 1.169, -15.984], [-6.838, 3.887, -15.965], [-6.411, -8.377, -15.951], [-9.701, -4.257, -15.937], [-5.433, -5.64, -15.944], [-8.813, -1.537, -15.936], [-4.452, -2.921, -15.9], [-1.352, -0.815, -14.253], [-4.194, -9.067, -14.25], [-5.63, 0.471, -14.256], [-6.65, -2.219, -14.184], [-4.737, 3.187, -14.101], [-7.526, -4.971, -14.068], [-2.349, -3.559, -14.044], [-3.31, -6.332, -14.029], [-4.927, -4.294, -13.679], [-8.402, -0.131, -13.645], [-7.43, 2.551, -13.62], [-10.177, -5.628, -13.618], [-5.894, -7.084, -13.621], [-3.071, 1.121, -13.593], [-9.292, -2.847, -13.545], [-4.04, -1.553, -13.467], [-6.435, 0.698, -12.078], [-7.814, -6.514, -11.884], [-1.93, -2.751, -11.831], [-3.83, -7.094, -11.796], [-5.753, -2.723, -11.691], [-7.953, 4.533, -11.665], [-10.731, -4.023, -11.591], [-7.79, -1.565, -11.52], [-2.663, -0.467, -11.53], [-8.227, -4.021, -11.454], [-6.018, 3.134, -11.482], [-5.933, -8.38, -11.459], [-3.805, -5.6, -9.829], [-1.975, -4.085, -9.813], [-5.727, -4.16, -9.767], [-5.752, 1.316, -9.75], [-7.752, -0.033, -9.672], [-7.627, -5.563, -9.592], [-0.035, 0.036, -9.514], [-3.735, 0.097, -9.511], [-9.527, -4.14, -9.411], [-5.742, -9.378, -9.32], [-1.939, -2.777, -7.797], [-5.766, -2.765, -7.793], [-3.811, -6.716, -7.722], [-5.797, 2.672, -7.741], [-7.653, -1.337, -7.7], [-3.842, -1.397, -7.717], [-7.713, 4.026, -7.674], [-7.726, -6.835, -7.644], [-9.594, -2.643, -7.641], [-5.733, -8.021, -7.501], [-5.771, -4.064, -5.804], [-5.753, 1.351, -5.781], [-1.905, -4.064, -5.8], [-5.76, -9.542, -5.73], [-9.632, -4.064, -5.764], [-3.842, -0.027, -5.783], [-7.714, -5.411, -5.763], [0.004, -0.023, -5.768], [-3.83, -5.402, -5.77], [-7.675, 0.002, -5.767], [-3.846, -1.36, -3.846], [-7.693, -6.8, -3.846], [-7.693, 4.08, -3.846], [-3.846, -6.8, -3.846], [-7.693, -1.36, -3.846], [-5.77, -8.159, -3.846], [-5.77, -2.72, -3.846], [-9.616, -2.72, -3.846], [-1.923, -2.72, -3.846], [-5.77, 2.72, -3.846], [-5.77, -9.519, -1.923], [-5.77, -4.08, -1.923], [-9.616, -4.08, -1.923], [-1.923, -4.08, -1.923], [-5.77, 1.36, -1.923], [-3.846, -5.44, -1.923], [-3.846, 0.0, -1.923], [-7.693, 0.0, -1.923], [0.0, 0.0, -1.923], [-7.693, -5.44, -1.923], [-3.846, -6.8, 0.0], [-3.846, -1.36, 0.0], [-7.693, -1.36, 0.0], [-7.693, 4.08, 0.0], [-7.693, -6.8, 0.0], [-1.923, -2.72, 0.0], [-5.77, -8.159, 0.0], [-5.77, 2.72, 0.0], [-9.616, -2.72, 0.0], [-5.77, -2.72, 0.0], [-1.923, -4.08, 1.923], [-5.77, -9.519, 1.923], [-5.77, 1.36, 1.923], [-9.616, -4.08, 1.923], [-5.77, -4.08, 1.923], [0.0, 0.0, 1.923], [-3.846, -5.44, 1.923], [-7.693, -5.44, 1.923], [-7.693, 0.0, 1.923], [-3.846, 0.0, 1.923], [-7.693, 4.08, 3.846], [-3.846, -6.8, 3.846], [-7.693, -6.8, 3.846], [-7.693, -1.36, 3.846], [-3.846, -1.36, 3.846], [-9.616, -2.72, 3.846], [-1.923, -2.72, 3.846], [-5.77, -2.72, 3.846], [-5.77, 2.72, 3.846], [-5.77, -8.159, 3.846], [-9.622, -4.069, 5.756], [-1.936, -4.068, 5.793], [-5.775, -4.062, 5.78], [-5.782, 1.329, 5.766], [-5.754, -9.551, 5.759], [-7.708, 0.007, 5.774], [0.011, -0.019, 5.767], [-3.844, -0.022, 5.795], [-7.704, -5.43, 5.742], [-3.86, -5.428, 5.787], [-7.759, -6.932, 7.541], [-9.592, -2.63, 7.617], [-5.748, -8.12, 7.63], [-7.708, 4.038, 7.673], [-5.784, -2.686, 7.704], [-3.826, -1.351, 7.756], [-7.673, -1.305, 7.731], [-1.924, -2.754, 7.768], [-3.828, -6.739, 7.761], [-5.823, 2.626, 7.728], [-7.771, -5.576, 9.368], [-9.598, -4.074, 9.413], [-3.874, -10.787, 9.474], [-5.889, -4.197, 9.486], [-5.784, -9.34, 9.613], [-3.865, -5.359, 9.711], [-3.868, 0.017, 9.703], [-1.868, -4.098, 9.744], [-7.657, -0.086, 9.772], [-5.807, 1.371, 9.756], [-7.837, -6.585, 11.522], [-10.546, -5.911, 11.518], [-3.897, -1.584, 11.545], [-6.902, -3.772, 11.568], [-9.255, -3.28, 11.6], [-1.754, -2.585, 11.602], [-5.643, -7.956, 11.645], [-1.81, 0.027, 11.705], [-5.825, 2.664, 11.785], [-7.605, -1.416, 11.796], [-3.99, -6.244, 11.906], [-5.407, -2.838, 13.418], [-6.334, -5.613, 13.44], [-7.829, 3.814, 13.473], [-7.383, -8.36, 13.49], [-9.759, -1.572, 13.484], [-10.795, -4.297, 13.529], [-8.755, 1.104, 13.546], [-4.476, -0.122, 13.594], [-3.735, -4.935, 13.958], [-2.788, -2.248, 13.965], [-6.134, 1.861, 14.009], [-7.091, -0.87, 14.048], [-8.078, -3.625, 14.074], [-9.018, -6.269, 14.082], [-4.707, -7.687, 14.058], [-1.836, 0.515, 14.204], [-5.882, -4.237, 15.791], [-4.921, -1.538, 15.833], [-8.312, 2.505, 15.831], [-6.849, -6.977, 15.816], [-9.276, -0.173, 15.85], [-10.235, -2.899, 15.845], [-11.189, -5.638, 15.863], [-3.978, 1.184, 15.911], [-3.257, -3.574, 16.439], [-8.53, -4.939, 16.409], [-4.214, -6.269, 16.418], [-7.584, -2.222, 16.435], [-5.65, 3.226, 16.44], [-2.282, -0.883, 16.496], [-6.612, 0.497, 16.511], [-5.168, -8.995, 16.509], [-8.258, 2.625, 18.461], [-7.779, -9.614, 18.5], [-9.23, -0.093, 18.459], [-4.895, -1.458, 18.46], [-10.182, -2.809, 18.447], [-5.858, -4.17, 18.422], [-11.142, -5.529, 18.463], [-6.823, -6.886, 18.435], [-9.46, -7.552, 19.046], [-5.125, -8.908, 19.084], [-6.572, 0.604, 19.084], [-2.236, -0.751, 19.086], [-7.524, -2.109, 19.045], [-3.205, -3.467, 19.046], [-8.49, -4.827, 19.033], [-4.173, -6.191, 19.028], [-0.079, -1.434, 20.891], [-7.291, -8.228, 20.88], [-1.045, -4.159, 20.892], [-4.405, -0.074, 20.908], [-2.001, -6.875, 20.865], [-5.366, -2.798, 20.892], [-2.958, -9.59, 20.886], [-6.327, -5.514, 20.858], [-6.087, 1.963, 21.488], [-5.612, -10.268, 21.504], [-7.044, -0.76, 21.493], [-2.731, -2.12, 21.481], [-8.009, -3.472, 21.461], [-3.681, -4.838, 21.471], [-8.968, -6.192, 21.452], [-4.638, -7.549, 21.483]]}, "structure_relaxed_in_r2scan": {"lattice_angstrom": [[-7.693, 5.44, 0.0], [-3.846, -10.879, 0.0], [-1.222, -7.41, 40.026]], "species": ["Ta", "Ta", "Ta", "Ta", "Ta", "Ta", "Ta", "Ta", "Ir", "Ir", "Ir", "Ir", "Ir", "Ir", "Ir", "Ir", "Ir", "Ir", "Ir", "Ir", "Ir", "Ir", "Ir", "Ir", "Ta", "Ta", "Ta", "Ta", "Ta", "Ta", "Ta", "Ta", "Si", "Si", "Si", "Si", "Si", "Ir", "Si", "Si", "Si", "Ir", "Si", "Si", "Si", "Si", "Si", "Si", "Si", "Si", "Si", "Si", "Si", "Si", "Si", "Si", "Si", "Si", "Si", "Si", "Si", "Si", "Si", "Si", "Si", "Si", "Si", "Si", "Si", "Si", "Si", "Si", "Si", "Si", "Si", "Si", "Si", "Si", "Si", "Si", "Si", "Si", "Si", "Si", "Si", "Si", "Si", "Si", "Si", "Si", "Si", "Si", "Si", "Si", "Si", "Si", "Si", "Si", "Si", "Si", "Si", "Si", "Si", "Si", "Si", "Si", "Si", "Si", "Si", "Si", "Si", "Si", "Si", "Si", "Si", "Si", "Si", "Si", "Si", "Si", "Si", "Si", "Si", "Si", "Si", "Si", "Si", "Si", "Si", "Si", "Si", "Si", "Si", "Si", "Si", "Si", "Si", "Si", "Si", "Si", "Si", "Si", "Si", "Si", "Si", "Si", "Si", "Si", "Si", "Si", "Si", "Si", "Si", "Si", "Si", "Si", "Si", "Si", "Si", "Si", "Si", "Ta", "Si", "Si", "Si", "Ta", "Ta", "Ta", "Ta", "Ta", "Ta", "Ta", "Ta", "Ir", "Ir", "Ir", "Ir", "Ir", "Ir", "Ir", "Ir", "Ir", "Ir", "Ir", "Ir", "Ir", "Ir", "Ir", "Ir", "Ta", "Ta", "Ta", "Ta", "Ta", "Ta", "Ta", "Ta", "Ta", "Ta", "Ta", "Ta", "Ta", "Ta", "Ta", "Ta", "Ir", "Ir", "Ir", "Ir", "Ir", "Ir", "Ir", "Ir", "Ir", "Ir", "Ir", "Ir", "Ir", "Ir", "Ir", "Ir", "Ta", "Ta", "Ta", "Ta", "Ta", "Ta", "Ta", "Ta"], "cartesian_positions_angstrom": [[-5.149, 1.804, -16.577], [-0.775, 0.489, -16.561], [-6.127, -0.899, -16.567], [-2.764, -4.983, -16.547], [-1.762, -2.249, -16.559], [-3.702, -7.69, -16.523], [-8.013, -6.34, -16.487], [-7.063, -3.602, -16.524], [-3.459, -0.234, -15.974], [-7.825, 1.158, -15.967], [-6.775, 3.864, -15.961], [-6.368, -8.41, -15.92], [-9.651, -4.269, -15.947], [-5.399, -5.677, -15.952], [-8.778, -1.531, -15.947], [-4.395, -2.916, -15.945], [-1.318, -0.853, -14.283], [-4.138, -9.102, -14.168], [-5.552, 0.453, -14.228], [-6.596, -2.228, -14.213], [-4.696, 3.14, -14.063], [-7.472, -4.985, -14.088], [-2.309, -3.568, -14.09], [-3.294, -6.333, -14.032], [-4.868, -4.266, -13.748], [-8.299, -0.141, -13.585], [-7.418, 2.538, -13.629], [-10.108, -5.647, -13.663], [-5.886, -7.113, -13.621], [-2.963, 1.05, -13.533], [-9.205, -2.8, -13.606], [-3.99, -1.569, -13.448], [-6.366, 0.823, -12.077], [-7.817, -6.482, -11.907], [-1.906, -2.778, -11.843], [-3.858, -7.105, -11.774], [-5.739, -2.818, -11.675], [-7.987, 4.579, -11.699], [-10.834, -3.999, -11.688], [-7.77, -1.65, -11.496], [-2.694, -0.544, -11.445], [-8.4, -4.086, -11.544], [-6.057, 3.188, -11.514], [-6.0, -8.318, -11.416], [-3.789, -5.618, -9.796], [-1.949, -4.119, -9.826], [-5.67, -4.165, -9.706], [-5.769, 1.251, -9.732], [-7.764, -0.138, -9.647], [-7.623, -5.497, -9.6], [-0.079, 0.086, -9.542], [-3.752, 0.072, -9.471], [-9.564, -4.137, -9.425], [-5.779, -9.35, -9.303], [-1.929, -2.804, -7.804], [-5.762, -2.766, -7.756], [-3.808, -6.724, -7.698], [-5.822, 2.683, -7.772], [-7.669, -1.365, -7.654], [-3.831, -1.421, -7.684], [-7.735, 4.05, -7.712], [-7.745, -6.821, -7.676], [-9.609, -2.668, -7.635], [-5.75, -8.004, -7.49], [-5.776, -4.08, -5.791], [-5.762, 1.36, -5.796], [-1.905, -4.067, -5.795], [-5.77, -9.541, -5.729], [-9.645, -4.079, -5.757], [-3.849, -0.023, -5.78], [-7.727, -5.422, -5.774], [-0.008, -0.029, -5.779], [-3.827, -5.404, -5.762], [-7.677, 0.005, -5.754], [-3.846, -1.36, -3.846], [-7.693, -6.8, -3.846], [-7.693, 4.08, -3.846], [-3.846, -6.8, -3.846], [-7.693, -1.36, -3.846], [-5.77, -8.159, -3.846], [-5.77, -2.72, -3.846], [-9.616, -2.72, -3.846], [-1.923, -2.72, -3.846], [-5.77, 2.72, -3.846], [-5.77, -9.519, -1.923], [-5.77, -4.08, -1.923], [-9.616, -4.08, -1.923], [-1.923, -4.08, -1.923], [-5.77, 1.36, -1.923], [-3.846, -5.44, -1.923], [-3.846, 0.0, -1.923], [-7.693, 0.0, -1.923], [0.0, 0.0, -1.923], [-7.693, -5.44, -1.923], [-3.846, -6.8, 0.0], [-3.846, -1.36, 0.0], [-7.693, -1.36, 0.0], [-7.693, 4.08, 0.0], [-7.693, -6.8, 0.0], [-1.923, -2.72, 0.0], [-5.77, -8.159, 0.0], [-5.77, 2.72, 0.0], [-9.616, -2.72, 0.0], [-5.77, -2.72, 0.0], [-1.923, -4.08, 1.923], [-5.77, -9.519, 1.923], [-5.77, 1.36, 1.923], [-9.616, -4.08, 1.923], [-5.77, -4.08, 1.923], [0.0, 0.0, 1.923], [-3.846, -5.44, 1.923], [-7.693, -5.44, 1.923], [-7.693, 0.0, 1.923], [-3.846, 0.0, 1.923], [-7.693, 4.08, 3.846], [-3.846, -6.8, 3.846], [-7.693, -6.8, 3.846], [-7.693, -1.36, 3.846], [-3.846, -1.36, 3.846], [-9.616, -2.72, 3.846], [-1.923, -2.72, 3.846], [-5.77, -2.72, 3.846], [-5.77, 2.72, 3.846], [-5.77, -8.159, 3.846], [-9.613, -4.067, 5.757], [-1.932, -4.058, 5.801], [-5.769, -4.053, 5.785], [-5.784, 1.33, 5.765], [-5.745, -9.552, 5.756], [-7.708, 0.011, 5.768], [0.021, -0.018, 5.767], [-3.84, -0.016, 5.79], [-7.692, -5.43, 5.744], [-3.852, -5.42, 5.787], [-7.744, -6.952, 7.533], [-9.583, -2.616, 7.608], [-5.722, -8.128, 7.625], [-7.698, 4.047, 7.679], [-5.785, -2.658, 7.696], [-3.821, -1.334, 7.757], [-7.672, -1.276, 7.735], [-1.918, -2.745, 7.782], [-3.821, -6.729, 7.757], [-5.82, 2.624, 7.725], [-7.766, -5.579, 9.34], [-9.586, -4.056, 9.404], [-3.848, -10.804, 9.505], [-5.89, -4.193, 9.445], [-5.771, -9.32, 9.63], [-3.865, -5.354, 9.705], [-3.853, 0.049, 9.685], [-1.873, -4.08, 9.769], [-7.645, -0.085, 9.797], [-5.806, 1.402, 9.775], [-7.833, -6.538, 11.525], [-10.477, -5.886, 11.556], [-3.916, -1.498, 11.526], [-6.872, -3.808, 11.539], [-9.253, -3.294, 11.607], [-1.765, -2.592, 11.642], [-5.68, -7.921, 11.629], [-1.76, 0.003, 11.711], [-5.821, 2.688, 11.831], [-7.548, -1.469, 11.809], [-4.006, -6.196, 11.919], [-5.412, -2.825, 13.354], [-6.325, -5.543, 13.432], [-7.825, 3.828, 13.458], [-7.385, -8.302, 13.5], [-9.75, -1.553, 13.454], [-10.745, -4.277, 13.578], [-8.752, 1.161, 13.635], [-4.478, -0.146, 13.676], [-3.718, -4.925, 13.986], [-2.803, -2.228, 14.029], [-6.096, 1.87, 14.063], [-7.097, -0.859, 14.058], [-8.05, -3.589, 14.104], [-9.017, -6.24, 14.07], [-4.692, -7.69, 13.967], [-1.848, 0.539, 14.18], [-5.858, -4.218, 15.812], [-4.932, -1.534, 15.857], [-8.281, 2.549, 15.842], [-6.824, -6.946, 15.806], [-9.244, -0.183, 15.87], [-10.233, -2.868, 15.837], [-11.191, -5.623, 15.889], [-3.959, 1.23, 15.927], [-3.244, -3.589, 16.46], [-8.529, -4.918, 16.437], [-4.199, -6.244, 16.41], [-7.57, -2.231, 16.456], [-5.634, 3.268, 16.461], [-2.297, -0.871, 16.468], [-6.6, 0.515, 16.508], [-5.136, -8.961, 16.483], [-8.271, 2.615, 18.491], [-7.781, -9.624, 18.507], [-9.229, -0.104, 18.48], [-4.899, -1.472, 18.494], [-10.184, -2.815, 18.461], [-5.862, -4.192, 18.44], [-11.149, -5.544, 18.479], [-6.825, -6.906, 18.44], [-9.478, -7.581, 19.058], [-5.133, -8.937, 19.06], [-6.588, 0.571, 19.065], [-2.254, -0.786, 19.066], [-7.541, -2.151, 19.052], [-3.217, -3.5, 19.053], [-8.503, -4.863, 19.036], [-4.182, -6.223, 19.027], [-0.101, -1.465, 20.896], [-7.303, -8.246, 20.872], [-1.062, -4.19, 20.899], [-4.418, -0.095, 20.904], [-2.014, -6.906, 20.866], [-5.383, -2.831, 20.898], [-2.973, -9.618, 20.867], [-6.343, -5.544, 20.865], [-6.109, 1.932, 21.471], [-5.625, -10.292, 21.453], [-7.06, -0.792, 21.471], [-2.753, -2.149, 21.464], [-8.02, -3.502, 21.446], [-3.7, -4.865, 21.461], [-8.996, -6.217, 21.444], [-4.645, -7.575, 21.479]]}}], "run_times": ["structure search with the learned potential PET-MAD, 3 runs (216 to 238 atoms): 1,374 to 1,687 s each on 16 vCPUs (AMD EPYC).", "r²SCAN relaxation in our DFT code (229 atoms): 543 s on 16 vCPUs (AMD EPYC).", "r²SCAN single point in our DFT code (229 atoms): 665 s on 60 vCPUs (Intel Xeon)."]}